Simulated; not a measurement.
{"formula": "MoRh6Zn", "space_group": "P4/mmm", "property": "orbital make-up of the electronic states", "method": {"name": "r²SCAN, with Löwdin's projections of the states", "program": "our DFT code", "known_error": "In our tests on 61 crystals, our DFT code and VASP agreed within 0.05 eV on a centre and 1 point on a share nine times in ten, but another choice of orbitals often changes a share by 10 to 60% of itself, and typically moves a centre by 0.1 eV, or by 0.3 for an early metal's d and 0.7 for a metal's p."}, "notes": ["Our DFT code projects the states on free atoms' orbitals, made orthogonal by Löwdin's method, and our own script averages over energy, so counts and shares are approximate.", "A shell's centre is the mean energy of the middle 80% of its filled states, over all its element's atoms, and its marks are the means around their 10% and 90% points. Its count includes its share of the bonds, so a formally empty shell has one too.", "In our tests against measurement (in arXiv:1505.05245 and arXiv:2007.11150), r²SCAN put the d states of Zn and Cd 1.6 to 3.2 eV too high.", "Energies are from the Fermi level, and states are counted down to −12 eV, or −17 for Mo 4d and Zn 3d. A shell may have gaps between its marks, so its centre is a mean and needn't be a level. Weight in a distant band can pull a mark far out, and the centre too.", "Densities of states are of both spins, and are converged to about 5%, except beside narrow peaks and in dips. Those at the Fermi level are averaged over about 0.1 eV, so beside a steep edge they take in its tail.", "The rest of the states lies in shells that aren't named, such as most elements' outer s, or in no orbital, as between the atoms. Most metals' empty p shells aren't projected on, so their neighbours' counts and shares take in part of that weight."], "values": {"filled_shells": {"Mo 4d": {"electrons_per_atom": 5.0, "centre_eV": -3.37, "lower_mark_eV": -5.5, "upper_mark_eV": -0.9}, "Rh 4d": {"electrons_per_atom": 8.2, "centre_eV": -2.86, "lower_mark_eV": -5.3, "upper_mark_eV": -0.7}, "Zn 3d": {"electrons_per_atom": 10.0, "centre_eV": -6.97, "lower_mark_eV": -7.1, "upper_mark_eV": -6.1}}, "states_at_the_fermi_level_per_eV_per_atom": 0.86, "mean_states_per_eV_per_atom_in_ranges_from_the_fermi_level": {"−1.5 to 0 eV": 1.2, "−0.3 to 0 eV": 1.0, "0 to 0.3 eV": 0.73, "0 to 1.5 eV": 0.77}, "shares_at_the_fermi_level_percent": {"Rh 4d": 76, "Mo 4d": 10, "Zn 3d": 1, "the rest": 13}, "states_at_the_fermi_level_per_eV_per_atom_of_its_element": {"Mo 4d": 0.69, "Rh 4d": 0.87, "Zn 3d": 0.041}}, "structure": {"cell": {"a": 3.82, "c": 7.598}, "sites": [["Mo", "1a", 0, 0, 0], ["Rh", "1c", 0.5, 0.5, 0], ["Rh", "1d", 0.5, 0.5, 0.5], ["Rh", "4i", 0, 0.5, 0.2461], ["Zn", "1b", 0, 0, 0.5]], "relaxed_in": "r²SCAN", "starting_structure": "a calculated one from the Alexandria database"}, "ground_state": {"method": "r²SCAN", "program": "our DFT code", "energy_above_hull_meV_per_atom": 18, "magnetic_order": "none"}, "notes_on_the_results": {"notes": ["Within 1.5 eV of the Fermi level the density of states, per eV and atom and averaged over about 0.1 eV, is highest (1.47) at −1.00 eV. Within 1.5 eV of the Fermi level it is lowest (0.67) at +0.45 eV."]}, "run_times": {"this_property": ["Our DFT code, r²SCAN single point with density of states (8 atoms, 405 k-points, 2,601-point k-mesh for the density of states): 45 s on 4 vCPUs (AMD EPYC)."]}}